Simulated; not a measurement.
{"formula": "MgHgZn2S4", "space_group": "I-42m", "property": "spin–orbit splittings at the band edges", "method": {"name": "r²SCAN with spin–orbit coupling", "program": "dft", "known_error": "In our tests on 11 semiconductors with no atom heavier than tellurium, r²SCAN's split-off energies were typically 5% under the measured ones (in Carrier and Wei, arXiv:cond-mat/0403409), while its gaps are usually too narrow, and its spin splittings have had only one test against measurement (Sakano et al., arXiv:1205.3005)."}, "notes": ["The bands, and so the gap, were made self-consistent with spin–orbit coupling, with no atom moved.", "The remaining notes are on the crystal's structure and ground state.", "The gap in r²SCAN is typically 20 to 30% too narrow, by our tests."], "structure": {"cell": {"a": 5.544, "c": 11.337}, "sites": [["Mg", "2a", 0, 0, 0], ["Hg", "2b", 0, 0, 0.5], ["Zn", "4d", 0, 0.5, 0.25], ["S", "8i", 0.2406, 0.2406, 0.1358]], "relaxed_in": "r²SCAN", "starting_structure": "a calculated one from the Alexandria database"}, "values": {"r²SCAN_gap_without_the_coupling_eV": 2.06, "r²SCAN_gap_with_the_coupling_eV": 2.05, "valence_top_at": "Γ", "conduction_bottom_at": "Γ", "valence_spin_splitting_meV": 0, "valence_spin_splitting_coefficient_α_eV_Å": "under 0.05", "conduction_spin_splitting_meV": 0, "conduction_spin_splitting_coefficient_α_eV_Å": "under 0.05"}, "ground_state": {"method": "r²SCAN", "program": "dft", "energy_above_hull_meV_per_atom": 31, "magnetic_order": "none"}, "notes_on_the_results": {"notes": ["Without the coupling, the valence edge at Γ has three levels within 82 meV. With it, the second pair of levels there lies 17 meV lower than the first, and the third 97 meV lower. The closest fit to one threefold level has a split-off energy of 34 meV. That doesn't count as a value, since unrelated levels can fit so small an energy by chance.", "Without the coupling, the conduction edge isn't a threefold level that lies clear of the other bands, so it gets no split-off energy.", "Spins at the valence edge: the band's two branches lie within 1 meV of each other. Near Γ they have no splitting that is linear in k, or one with a coefficient under 0.05 eV Å.", "Spins at the conduction edge: the band's two branches lie within 1 meV of each other. Near Γ they have no splitting that is linear in k, or one with a coefficient under 0.05 eV Å."]}, "run_times": {"this_property": ["r²SCAN+SOC single point with band energies (8 atoms, 75 k-points, with a search for the band edges over many further k-points): 18 s on 16 vCPUs (AMD EPYC)."]}}